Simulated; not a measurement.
{"formula": "CaVSb3", "space_group": "Pbcm", "property": "relaxed structure and formation energy", "method": {"name": "r²SCAN+rVV10", "program": "dft"}, "notes": ["A learned potential took the relaxation's first steps, and DFT finished it. No distortion of lower symmetry was looked for, except any that an order of spins or orbitals brings, so the crystal may be unstable against one.", "The values with spin–orbit coupling rest on a further run, with no atom moved and the spins started along c. All the others leave it out.", "The hull is built from a list of measured and predicted phases of these elements, in the same method. Most of those were relaxed by a learned potential and then loosely by DFT, which in a few left the potential's cell as it was.", "In our tests the cohesive energies of 22 transition metals missed by 0.4 eV per atom on average, and a compound carries its elements' errors in proportion.", "The states at the Fermi level are averaged over about 0.1 eV.", "A label such as Sb1 counts that element's sites, in the structure's order.", "Our list of phases has no other structure of this formula, so none was compared.", "r²SCAN+rVV10 can give a metal moments that are too large, or that the real one lacks, and can choose the wrong order."], "values": {"formation_energy_eV_per_atom": -0.545, "energy_above_hull_meV_per_atom": 12, "cohesive_energy_eV_per_atom": 3.65, "band_gap_eV": 0.0, "states_at_fermi_level_per_eV_per_atom": 0.21, "unenhanced_sommerfeld_coefficient_mJ_per_K2_per_mol_of_atoms": 0.49, "density_g_per_cm3": 6.02, "volume_Å3_per_atom": 25.18, "magnetic_order": "antiferromagnetic", "kind_of_order_is_decided_in_this_method": true, "net_moment_μB_per_formula_unit": 0.0, "formation_energy_with_spin_orbit_eV_per_atom": -0.546, "band_gap_with_spin_orbit_eV": 0.0, "states_at_fermi_level_with_spin_orbit_per_eV_per_atom": 0.22, "dimensions_of_bonding": 3, "is_polar": false, "nearest_neighbours_Å": {"V–Sb": 2.75, "Sb–Sb": 2.95, "Ca–Sb": 3.21}, "neighbours": {"Ca": "9 Sb at 3.21 to 3.38 Å", "V": "6 Sb (2 at 2.75, 2 at 2.76 and 2 at 2.78 Å) and 2 V at 3.13 Å", "Sb1": "4 Sb (2 at 3.02 and 2 at 3.13 Å) and 4 Ca (2 at 3.28 and 2 at 3.35 Å)", "Sb2": "2 V at 2.78 Å, 1 Sb at 2.95 Å and 4 Ca (1 at 3.21, 1 at 3.35 and 2 at 3.38 Å)", "Sb3": "4 V (2 at 2.75 and 2 at 2.76 Å), 1 Sb at 2.95 Å and 1 Ca at 3.31 Å"}, "shortest_distances_of_other_pairs_Å": {"Ca–V": 3.68}, "lowest_mixture_of_other_formulas": [{"formula": "V3Sb4", "space_group": "C2/m", "share_of_atoms": 0.467, "formation_energy_eV_per_atom": -0.257, "structure_is_from": "Alexandria"}, {"formula": "Ca2Sb3", "space_group": "Pnna", "share_of_atoms": 0.333, "formation_energy_eV_per_atom": -0.874, "structure_is_by_analogy": true}, {"formula": "CaSb2", "space_group": "P2_1/m", "share_of_atoms": 0.2, "formation_energy_eV_per_atom": -0.73, "structure_is_from": "the Materials Project"}], "energy_above_that_mixture_meV_per_atom": 12}, "structure": {"cell": {"a": 13.317, "b": 6.04, "c": 6.26}, "sites": [["Ca", "4d", 0.188, 0.0038, 0.25], ["V", "4c", 0.5897, 0.25, 0], ["Sb", "4c", 0.9954, 0.25, 0], ["Sb", "4d", 0.2841, 0.4917, 0.25], ["Sb", "4d", 0.4302, 0.1234, 0.25]], "relaxed_in": "r²SCAN+rVV10", "before_relaxation": {"source": "a calculated one from the Alexandria database", "space_group": "Pbcm", "cell": {"a": 13.419, "b": 6.326, "c": 5.936}, "sites": [["Ca", "4d", 0.1893, 0.0031, 0.25], ["V", "4c", 0.5939, 0.25, 0], ["Sb", "4c", 0.9984, 0.25, 0], ["Sb", "4d", 0.2882, 0.4958, 0.25], ["Sb", "4d", 0.4337, 0.1066, 0.25]]}}, "notes_on_the_results": {"notes": ["The formation energy is relative to fcc Ca, bcc V and rhombohedral Sb.", "It has no gap, as the valence and conduction bands overlap, by at least 0.37 eV.", "With spin–orbit coupling it has no gap, as the valence and conduction bands overlap by at least 0.33 eV. Without it there is none, as they overlap by at least 0.37 eV. The two overlaps come from different k-points, so a change in them needn't all be the coupling's."], "on_the_method": {"known_error": "On compounds with a large volume per atom in our tests, it missed measured formation enthalpies by 0.06 eV per atom and volumes by 1.7% on average. Its competing phases and elements may have used any of our builds. Put on one zero, their energies agreed within 0.13 meV per atom in nine of ten, but about one magnetic run in fifty ended in another state."}}, "run_times": {"relaxation_and_ground_state": ["The learned potential PET-OMat, first guess at the structure, which DFT may not use (20 atoms): 20 s on 4 vCPUs (AMD EPYC).", "r²SCAN+rVV10 single point (20 atoms, 18 k-points, spin-polarised): 40 s on 4 vCPUs (Intel Xeon).", "r²SCAN+rVV10 single point, 20 runs: from 5 s (20 atoms, 64 k-points, light settings) to 59 s (20 atoms, 64 k-points, spin-polarised, light settings) on 16 vCPUs, summing to 9.1 min.", "r²SCAN+rVV10 relaxation, 8 runs: from 30 s (20 atoms, 72 k-points, 7 steps) to 2.5 min (20 atoms, 72 k-points, spin-polarised, 6 steps) on 16 vCPUs, summing to 11 min.", "r²SCAN+rVV10 single point with band energies, 3 runs (20 atoms, 180 k-points, spin-polarised): from 73 s (bands at 45 k-points) to 1.8 min (bands at 77 k-points) on 16 vCPUs (AMD EPYC), summing to 4.7 min.", "r²SCAN+rVV10 single point with density of states (20 atoms, 75 k-points, 600-point k-mesh for the density of states, spin-polarised): 58 s on 16 vCPUs (AMD EPYC).", "r²SCAN+rVV10+SOC single point with density of states (20 atoms, 75 k-points, 600-point k-mesh for the density of states): 3.5 min on 16 vCPUs (AMD EPYC).", "r²SCAN+rVV10+SOC single point with band energies (20 atoms, 75 k-points, bands at 13 k-points): 84 s on 16 vCPUs (AMD EPYC).", "Together these used 8.3 vCPU-hours."]}}